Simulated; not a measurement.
{"material": "amorphous SiO₂/largely crystalline HfO₂ with an oxide layer of Y, at 10.9×10¹⁴ cations/cm²", "family": "thinner and thicker dipole layers between amorphous silica and largely crystalline hafnia", "design": {"dopant": "Y", "codopant": null, "share": 50, "cations": 12}, "added_cations_1e14_per_cm2": {"Y": 10.88}, "method": "Learned potentials made this structure. NEP89 quenched the two films, and PET-MAD relaxed them, and then, with every mass set to 25 u, melted the middle of the stack at 5000 K, held it at 3200 K for 4.5 ps, cooled it to 1400 K in 9 ps and then to 100 K, and relaxed it. r²SCAN at 500 eV (PAW, Γ point, dipole correction) then relaxed it for up to 12 steps, towards 0.12 eV/Å. Atoms tagged 0 stayed where the potentials put them, and those tagged 2 moved as one body. The undoped stacks' and crystalline oxides' values were calculated beforehand in the DFT code, with the same PAW files. A threshold shift is the vacuum step of a blank, which is the same stack with a layer of HfO₂, less this stack's. The blank's layer has as many cations as this one. What HSE06 adds to the blank is taken from a blank with eight. No cell was tested for whether bonds still join the silica to the hafnia.", "check_against_measurements": "At this dose the method failed its check. With La, Al and Y, mean shifts from the blank were 0.37 V off, where predicting no shift gives 0.29, though the three came out in the measured order. From the stack with no layer, which wasn't the check's zero, they were 0.20 V off. The measured values were interpolated or scaled from other doses, and the other elements and quantities are unchecked at this one. Measured with Y alone, in other stacks: −0.14 V for 0.1 nm of its oxide, and −0.22 V for 0.7 nm (Zheng et al., IEEE Transactions on Electron Devices, 2022).", "limits": "There is no silicon channel, gate metal or fixed charge, and the layer was put at the interface by hand. The potentials have no explicit long-range electrostatics. PET-MAD's energies favour large dipoles more than r²SCAN's do, so it probably exaggerates differences between layers. The slab's free faces can set its gap. The melt's height is fixed by an assumed volume for each oxide, which the added thickness mostly repeats.", "note": "This is one small glass. Its step scatters from glass to glass by 0.6 to 1.2 V, depending on the layer, so only the mean of many is a prediction. A state's shares are as the DFT code divides it among the atoms, and another division would give other shares.", "zero_of_the_shifts": "The blank only adds HfO₂ to HfO₂, which should shift nothing, yet its vacuum step lies 0.41 ± 0.05 V from that of the stack with no layer, for an unknown cause. So the zero of these shifts is unsure by about that much, and those from the blank were mostly more negative than the measured ones.", "threshold_shift_of_all_cells_V": {"mean": -0.667, "standard_error": 0.079, "cells": 128, "mean_from_the_stack_with_no_layer": -0.257}, "r2SCAN": {"vacuum_step_hafnia_less_silica_eV": 0.285, "slab_gap_eV": 3.768, "highest_filled_state_shares": {"Si": 0.0, "O": 0.95, "Hf": 0.05, "Y": 0.0}, "lowest_empty_state_shares": {"Si": 0.19, "O": 0.66, "Hf": 0.01, "Y": 0.14}, "threshold_shift_V": -1.649, "largest_force_left_eV_per_angstrom": 0.731, "dopants": {"Y": {"effective_coordination_number": 5.18, "oxygen_bond_angstrom": 2.263, "share_of_its_oxygens_on_Si": 0.45, "share_of_its_oxygens_on_Hf": 0.52}}, "Si_O_Si_bridges": 40, "oxygens_on_one_Si": 16, "O_O_bonds": 0}, "structure_from_the_learned_potentials": {"cell_angstrom": [10.5, 10.5, 31.0], "elements": "Si O O O O Si Si O O O Si O Si O O Si Si O Si Si O O O O O O O Si O O Si O O O O O O O Si O Si Si O O Si O Si O O O O Si O O O O Si O O O Si O O Si O O Si O O Si Si Si O O O O Hf O O Hf Hf O O O O O Hf O O O O O Hf O O O Hf O O O O O O Hf O O Hf Hf Hf O O O O O Hf O O Hf Hf Hf O O Hf O O Hf O O O O Hf Hf O O Hf O Hf O Hf Hf O Hf Hf O Y Y O Y O Y Y O O O Y Y Y Y O O O Y O O O Y O O O O Y O O O", "tags": "111110100100100011010101010011010011110010011010100100100001111001011011112111211211121112121122212211112122121221111112222221212122112222122222111111111111111111111111111111", "positions_angstrom": [[0.628, 1.276, 14.081], [5.199, 6.909, 14.623], [4.816, 9.59, 14.205], [0.542, 1.064, 12.469], [0.226, 3.148, 21.484], [1.683, 9.349, 6.187], [9.285, 6.641, 9.923], [3.358, 4.165, 8.782], [4.925, 0.256, 5.944], [8.466, 7.185, 11.186], [9.61, 0.079, 6.371], [5.833, 0.377, 8.411], [5.154, 2.352, 11.049], [0.012, 7.313, 9.063], [5.95, 8.423, 5.615], [5.747, 9.278, 8.681], [8.123, 1.714, 10.291], [0.707, 4.013, 12.603], [7.364, 8.308, 6.459], [10.295, 4.139, 13.953], [2.105, 6.207, 8.03], [0.04, 10.411, 14.848], [8.967, 1.576, 6.193], [2.027, 8.054, 14.14], [4.511, 8.769, 7.736], [5.262, 8.793, 10.201], [7.072, 8.589, 8.042], [4.584, 9.181, 6.142], [9.07, 0.386, 10.754], [0.305, 9.068, 12.131], [1.116, 0.447, 8.492], [8.987, 5.009, 13.494], [8.209, 4.13, 6.883], [3.106, 8.949, 5.464], [5.746, 3.811, 10.796], [4.952, 6.857, 12.036], [6.548, 1.279, 10.754], [4.869, 1.914, 12.598], [8.014, 2.541, 7.115], [8.266, 6.064, 8.784], [5.002, 5.892, 13.344], [0.682, 6.831, 7.658], [0.907, 7.991, 6.58], [2.833, 8.29, 11.52], [5.853, 8.44, 14.704], [1.533, 2.036, 8.477], [0.087, 0.03, 11.328], [8.243, 2.182, 8.687], [1.92, 5.1, 10.664], [2.145, 10.183, 7.499], [6.48, 2.259, 6.707], [1.612, 8.092, 12.592], [10.131, 0.107, 7.928], [10.202, 5.732, 7.002], [10.101, 2.562, 14.405], [7.892, 6.78, 6.29], [8.597, 5.654, 7.234], [3.987, 2.076, 7.517], [8.492, 9.428, 6.051], [9.884, 5.245, 10.594], [0.658, 5.234, 11.6], [3.826, 6.58, 9.752], [8.543, 2.915, 11.224], [5.31, 1.259, 7.148], [0.48, 10.253, 5.493], [3.834, 2.007, 10.089], [3.064, 2.584, 8.715], [1.093, 10.488, 10.049], [0.68, 4.869, 15.088], [2.675, 5.5, 9.35], [4.207, 7.668, 10.856], [10.464, 10.358, 16.522], [6.812, 8.4, 18.844], [1.971, 5.626, 19.878], [1.879, 9.526, 23.723], [8.749, 0.605, 19.847], [8.907, 1.966, 21.303], [8.669, 5.927, 19.724], [8.877, 9.526, 23.721], [5.294, 1.01, 18.027], [3.396, 9.738, 20.155], [3.629, 9.2, 25.535], [6.026, 8.607, 16.285], [0.13, 0.541, 21.789], [7.166, 0.413, 21.944], [1.874, 1.553, 23.521], [2.086, 6.885, 21.348], [6.952, 2.882, 21.264], [1.664, 8.561, 20.255], [5.378, 4.274, 23.721], [7.089, 5.553, 21.82], [8.879, 4.278, 23.724], [7.388, 9.662, 20.31], [3.586, 2.872, 21.046], [3.628, 1.507, 25.475], [0.127, 6.759, 25.486], [3.63, 0.139, 24.005], [5.156, 5.926, 19.52], [7.128, 6.758, 25.481], [1.879, 4.278, 23.72], [0.101, 6.036, 21.692], [6.925, 8.108, 21.567], [5.45, 0.285, 20.032], [7.879, 1.909, 15.929], [0.131, 3.948, 25.534], [2.027, 0.693, 19.811], [5.378, 8.053, 25.111], [0.127, 0.141, 24.006], [5.369, 6.698, 21.413], [7.127, 3.948, 25.536], [7.075, 0.876, 17.403], [0.127, 9.201, 25.534], [8.876, 1.554, 23.524], [4.17, 1.104, 16.418], [5.427, 7.399, 17.83], [8.678, 6.898, 15.478], [3.596, 0.377, 21.903], [5.296, 1.795, 21.42], [8.669, 6.951, 21.424], [8.877, 8.054, 25.112], [8.879, 6.805, 23.527], [3.629, 6.758, 25.483], [5.377, 2.802, 25.111], [5.376, 1.553, 23.525], [0.128, 1.508, 25.478], [1.79, 1.882, 21.423], [7.126, 9.199, 25.536], [9.192, 8.55, 20.34], [5.376, 6.801, 23.528], [4.168, 9.595, 18.264], [8.878, 2.802, 25.11], [1.877, 8.055, 25.115], [6.786, 5.974, 17.38], [3.944, 8.09, 21.17], [0.128, 5.393, 24.012], [5.379, 9.524, 23.719], [3.629, 5.391, 24.01], [7.129, 1.507, 25.482], [0.046, 4.664, 19.842], [7.128, 5.39, 24.009], [1.877, 6.805, 23.53], [1.878, 2.803, 25.107], [7.129, 0.141, 24.008], [3.628, 3.949, 25.535], [4.019, 2.775, 14.978], [3.274, 9.583, 16.144], [5.275, 2.835, 18.908], [0.155, 10.008, 19.481], [1.447, 10.166, 17.14], [8.861, 7.106, 17.671], [6.315, 0.216, 12.914], [7.113, 8.57, 13.662], [3.759, 4.979, 13.826], [6.193, 3.081, 15.582], [2.606, 5.994, 15.484], [9.033, 7.499, 13.518], [3.342, 4.12, 18.981], [7.314, 5.064, 15.412], [3.019, 4.147, 16.64], [6.4, 5.112, 13.3], [7.656, 0.951, 14.25], [7.558, 4.74, 11.49], [3.57, 7.338, 16.892], [9.666, 9.184, 17.344], [1.301, 3.279, 18.941], [7.041, 4.325, 19.55], [3.669, 5.663, 21.958], [0.738, 6.668, 12.39], [8.964, 3.316, 19.693], [2.069, 1.665, 14.64], [0.374, 3.467, 16.907], [9.844, 1.33, 16.877], [8.711, 3.73, 16.313], [10.403, 5.406, 17.922]]}, "structure_after_r2SCAN": {"cell_angstrom": [10.5, 10.5, 31.0], "elements": "Si O O O O Si Si O O O Si O Si O O Si Si O Si Si O O O O O O O Si O O Si O O O O O O O Si O Si Si O O Si O Si O O O O Si O O O O Si O O O Si O O Si O O Si O O Si Si Si O O O O Hf O O Hf Hf O O O O O Hf O O O O O Hf O O O Hf O O O O O O Hf O O Hf Hf Hf O O O O O Hf O O Hf Hf Hf O O Hf O O Hf O O O O Hf Hf O O Hf O Hf O Hf Hf O Hf Hf O Y Y O Y O Y Y O O O Y Y Y Y O O O Y O O O Y O O O O Y O O O", "tags": "111110100100100011010101010011010011110010011010100100100001111001011011112111211211121112121122212211112122121221111112222221212122112222122222111111111111111111111111111111", "positions_angstrom": [[0.699, 1.771, 13.775], [5.697, 7.212, 14.545], [4.998, 9.8, 14.221], [0.602, 1.403, 12.19], [0.234, 4.351, 21.183], [1.683, 9.349, 6.187], [9.243, 6.7, 9.9], [3.358, 4.165, 8.782], [4.925, 0.256, 5.944], [8.4, 7.353, 11.085], [9.61, 0.079, 6.371], [5.833, 0.377, 8.411], [5.118, 2.506, 10.99], [0.012, 7.313, 9.063], [5.95, 8.423, 5.615], [5.747, 9.278, 8.681], [8.067, 1.832, 10.293], [0.637, 4.269, 12.645], [7.364, 8.308, 6.459], [10.148, 4.406, 13.958], [2.105, 6.207, 8.03], [0.285, 10.894, 14.565], [8.967, 1.576, 6.193], [1.874, 8.325, 14.082], [4.511, 8.769, 7.736], [5.252, 8.832, 10.175], [7.072, 8.589, 8.042], [4.584, 9.181, 6.142], [9.038, 0.527, 10.744], [0.274, 9.298, 12.119], [1.116, 0.447, 8.492], [8.821, 5.197, 13.4], [8.209, 4.13, 6.883], [3.106, 8.949, 5.464], [5.701, 3.947, 10.666], [5.05, 7.053, 12.049], [6.488, 1.413, 10.746], [4.837, 2.232, 12.57], [8.014, 2.541, 7.115], [8.266, 6.064, 8.784], [4.979, 6.237, 13.451], [0.682, 6.831, 7.658], [0.907, 7.991, 6.58], [2.858, 8.452, 11.512], [6.2, 8.782, 14.635], [1.533, 2.036, 8.477], [0.073, 0.218, 11.264], [8.243, 2.182, 8.687], [1.822, 5.06, 10.587], [2.145, 10.183, 7.499], [6.48, 2.259, 6.707], [1.589, 8.291, 12.524], [10.131, 0.107, 7.928], [10.202, 5.732, 7.002], [9.984, 2.796, 14.213], [7.892, 6.78, 6.29], [8.597, 5.654, 7.234], [3.987, 2.076, 7.517], [8.492, 9.428, 6.051], [9.796, 5.342, 10.637], [0.624, 5.384, 11.556], [3.775, 6.597, 9.85], [8.426, 3.062, 11.215], [5.31, 1.259, 7.148], [0.48, 10.253, 5.493], [3.812, 2.03, 10.091], [3.064, 2.584, 8.715], [1.09, 10.478, 10.023], [0.602, 5.137, 15.014], [2.675, 5.5, 9.35], [4.203, 7.759, 10.866], [10.626, 10.819, 16.191], [6.347, 9.113, 19.039], [2.058, 6.754, 19.455], [1.994, 10.779, 23.216], [8.846, 1.723, 19.415], [9.019, 3.088, 20.859], [8.95, 6.953, 19.325], [8.993, 10.779, 23.214], [5.355, 2.067, 17.538], [3.48, 10.853, 19.694], [3.744, 10.453, 25.028], [6.642, 9.008, 16.155], [0.254, 1.705, 21.248], [7.245, 1.578, 21.399], [1.99, 2.807, 23.014], [2.243, 8.055, 20.922], [7.15, 4.036, 20.938], [1.732, 9.694, 19.864], [5.493, 5.528, 23.214], [7.219, 6.81, 21.269], [8.994, 5.531, 23.218], [7.377, 10.828, 19.785], [3.681, 4.073, 20.777], [3.743, 2.76, 24.968], [0.242, 8.012, 24.979], [3.745, 1.392, 23.498], [5.2, 6.769, 19.176], [7.244, 8.011, 24.974], [1.995, 5.531, 23.213], [0.222, 7.232, 21.278], [7.156, 9.403, 21.273], [5.461, 1.336, 19.566], [8.068, 2.253, 16.052], [0.246, 5.201, 25.028], [2.14, 1.791, 19.246], [5.493, 9.307, 24.604], [0.242, 1.394, 23.499], [5.546, 8.045, 20.895], [7.242, 5.201, 25.03], [7.138, 1.263, 17.54], [0.243, 10.455, 25.027], [8.991, 2.807, 23.018], [4.219, 1.732, 15.91], [5.534, 8.06, 17.594], [8.734, 7.152, 15.13], [3.674, 1.593, 21.376], [5.407, 2.948, 20.863], [8.776, 8.181, 20.947], [8.993, 9.307, 24.605], [8.995, 8.058, 23.02], [3.745, 8.011, 24.976], [5.493, 4.056, 24.604], [5.491, 2.806, 23.018], [0.243, 2.761, 24.971], [1.883, 3.053, 20.863], [7.242, 10.452, 25.029], [9.141, 9.639, 19.635], [5.491, 8.054, 23.021], [4.277, 10.524, 17.835], [8.994, 4.056, 24.604], [1.992, 9.308, 24.608], [6.967, 6.575, 17.235], [3.988, 9.307, 20.854], [0.244, 6.646, 23.505], [5.494, 10.778, 23.212], [3.744, 6.645, 23.503], [7.244, 2.76, 24.975], [0.213, 5.798, 19.646], [7.244, 6.643, 23.502], [1.992, 8.058, 23.023], [1.994, 4.056, 24.6], [7.245, 1.394, 23.501], [3.743, 5.202, 25.028], [3.924, 3.417, 14.667], [3.376, 10.2, 15.902], [5.401, 3.768, 18.812], [0.228, 11.1, 19.107], [1.524, 10.59, 16.935], [9.061, 7.716, 17.186], [6.335, 0.63, 13.007], [7.313, 9.066, 13.463], [3.573, 5.719, 13.97], [6.252, 3.378, 16.087], [2.227, 6.563, 15.704], [9.083, 7.824, 13.229], [3.534, 5.167, 18.817], [7.303, 5.403, 15.374], [2.99, 4.722, 16.583], [6.042, 5.032, 13.412], [7.579, 1.44, 14.377], [7.417, 4.86, 11.586], [3.764, 7.98, 16.608], [9.619, 9.689, 16.669], [1.481, 4.249, 19.0], [7.199, 5.445, 19.308], [3.836, 6.888, 21.455], [0.74, 6.89, 12.195], [9.211, 4.366, 19.113], [2.123, 2.3, 14.226], [0.376, 4.093, 17.046], [10.071, 1.766, 16.79], [8.843, 4.128, 16.105], [10.792, 6.277, 17.455]]}, "run_times": ["melt and quench of 2 cells with the learned potential PET-MAD, 64 runs (174 atoms): 2,222 to 5,512 s each on 4 vCPUs (AMD EPYC, Intel Xeon).", "r²SCAN relaxation, 128 runs (174 atoms): 111 to 937 s each on 16 vCPUs (AMD EPYC, Intel Xeon).", "HSE06 single point, 4 runs (174 atoms): 446 to 554 s each on 16 vCPUs (AMD EPYC)."]}